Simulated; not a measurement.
{"formula": "Ag3Bi3TiSe8", "space_group": "R-3m", "property": "band gap under pressure", "method": {"name": "r²SCAN+rVV10, from cells of slightly less and more volume with the shape and atoms relaxed, at 0 K", "program": "dft", "known_error": "In our tests of r²SCAN on nine mostly stiff crystals without moments, the gap's dE/d ln V was on average 1.0 eV from the measured one and its dE/dP 7 meV per GPa, though a soft crystal's error per GPa can be many times that."}, "notes": ["The slopes leave out spin–orbit coupling, which can change them.", "The remaining notes are on the crystal's structure and ground state.", "r²SCAN+rVV10 puts Cu's and Ag's filled d levels too high, so such a compound's gap is typically 0.6 to 1.1 eV too narrow, and can close.", "With spin–orbit coupling a gap in r²SCAN+rVV10 is usually too narrow, so it needn't be nearer the real one than the gap without."], "structure": {"cell": {"a": 8.149, "c": 19.68}, "sites": [["Ag", "9d", 0.5, 0, 0.5], ["Bi", "9e", 0.5, 0, 0], ["Ti", "3a", 0, 0, 0], ["Se", "6c", 0, 0, 0.2435], ["Se", "18h", 0.15, 0.85, 0.0784]], "relaxed_in": "r²SCAN+rVV10", "starting_structure": "a calculated one from the Alexandria database"}, "values": {"gap_slope_with_pressure_meV_per_GPa": -50.8, "gap_slope_with_log_volume_eV": 2.89, "least_direct_gap_slope_with_log_volume_eV": 2.91, "hydrostatic_bulk_modulus_GPa": 56.9}, "ground_state": {"method": "r²SCAN+rVV10", "program": "dft", "energy_above_hull_meV_per_atom": 38, "band_gap_eV": 0.42, "band_gap_with_spin_orbit_eV": 0.31, "magnetic_order": "none"}, "notes_on_the_results": {"notes": ["With 2% less and more volume (steps of 0.02 in ln V), and the shape and atoms relaxed, the pressure changes by +1.20 and −1.08 GPa, which is a bulk modulus of 56.9 GPa. Each 1% of volume changes a by 0.24% and c by 0.51%.", "The r²SCAN+rVV10 gap changes by −59 meV when squeezed and by +57 meV when stretched, so dE/d ln V is 2.89 eV and dE/dP is −50.8 meV per GPa.", "The least direct gap changes by −59 meV when squeezed and by +57 meV when stretched, so its dE/d ln V is 2.91 eV and its dE/dP is −51.1 meV per GPa."]}, "run_times": {"this_property": ["r²SCAN+rVV10 relaxation in a fixed cell, 5 runs (15 atoms, 5×5×5 k-mesh): from 10 s (1 step) to 19 s (4 steps) on 16 vCPUs, summing to 75 s.", "r²SCAN+rVV10 single point with band energies, 2 runs (15 atoms, 4×4×4 k-mesh, bands at 15 k-points): 25 to 26 s each on 4 vCPUs (AMD EPYC).", "r²SCAN+rVV10 single point with band energies (15 atoms, 4×4×4 k-mesh, bands at 15 k-points): 6 s on 16 vCPUs (AMD EPYC).", "Together these used 25 vCPU-minutes."]}}